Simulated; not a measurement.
{"formula": "Ti2MnIr", "space_group": "P4/mmm", "property": "Bader charges", "method": {"name": "r²SCAN, with Bader's analysis of the density", "program": "our DFT code", "known_error": "In our tests on over 100 crystals, our DFT code's and VASP's mean charges of an element differed by 0.01 e in the median, and by about 0.3 e at most, in perchlorates, where our DFT code's match a calculation with all the electrons."}, "notes": ["A Bader charge is not an oxidation state: in a salt it's usually smaller, and in an alloy it also counts how the atoms share the space.", "Our own script averages the atoms' charges, and gives any maximum of the density on a bond between two like atoms of a non-metal or metalloid to those atoms.", "Electrons between the atoms, as in an electride, count as an atom's unless the density has a maximum there.", "The values leave out spin–orbit coupling."], "values": {"mean_charges_e": {"Ti": 1.4, "Mn": -0.68, "Ir": -2.12}, "mean_basin_volumes_Å3": {"Ti": 9.2, "Mn": 15.1, "Ir": 22.3}}, "structure": {"cell": {"a": 4.291, "c": 3.031}, "sites": [["Ti", "2e", 0, 0.5, 0.5], ["Mn", "1a", 0, 0, 0], ["Ir", "1c", 0.5, 0.5, 0]], "relaxed_in": "r²SCAN", "starting_structure": "a calculated one from the Open Quantum Materials Database"}, "ground_state": {"method": "r²SCAN", "program": "our DFT code", "energy_above_hull_meV_per_atom": 37, "magnetic_order": "none"}, "notes_on_the_results": {"notes": ["The remaining notes are on the crystal's structure and ground state.", "The crystal lies 37 meV per atom above another structure of this formula, one from the Materials Project in space group Fm-3m."]}, "run_times": {"this_property": ["Our DFT code, r²SCAN single point with Bader charges (4 atoms, 3,630 k-points): 12 s on 4 vCPUs (AMD EPYC)."]}}